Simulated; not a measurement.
{"material": "amorphous SiO₂/largely crystalline HfO₂ with an oxide layer of 75% Yb and 25% Ba", "family": "dipole layers between amorphous silica and largely crystalline hafnia", "design": {"dopant": "Ba", "codopant": "Yb", "share": 75}, "added_cations_1e14_per_cm2": {"Ba": 1.81, "Yb": 5.44}, "method": "Learned potentials made this structure. NEP89 quenched the two films, and PET-MAD relaxed them, and then, with every mass set to 25 u, melted the middle of the stack at 5000 K, held it at 3200 K for 4.5 ps, cooled it to 1400 K in 9 ps and then to 100 K, and relaxed it. r²SCAN in VASP at 420 eV (PAW, Γ point, dipole correction) then relaxed it for up to 12 steps, towards 0.12 eV/Å. Atoms tagged 0 stayed where the potentials put them, and those tagged 2 moved as one body. A threshold shift is the vacuum step of a blank, which is the same stack with a layer of HfO₂, less this stack's. The learned potential is poor for open 4f shells, so it melted Lu in place of Yb, and only the DFT relaxation tells the two apart. There Yb is trivalent, with its 4f electrons held in the core, so their levels are left out of the gap. Our DFT code has no PAW file of Eu, Gd or Yb with 4f in the core, so VASP calculated these cells. The undoped ones are our DFT code's.", "check_against_measurements": "This method missed its check: for six elements, differences between mean shifts were 0.32 V off, where 0.25 was allowed and predicting no change gives 0.44. That supports a large change's direction, and not its size. The other quantities are unchecked. No measured shift was compared for Ba. No measured shift was compared for Yb.", "limits": "There is no silicon channel, gate metal or fixed charge, and the layer was put at the interface by hand. The potentials have no explicit long-range electrostatics. PET-MAD's energies favour large dipoles more than r²SCAN's do, so it probably exaggerates differences between layers. The slab's free faces can set its gap. The melt's height is fixed by an assumed volume for each oxide, which the added thickness mostly repeats.", "note": "This is one small glass. Its step scatters from glass to glass by 0.6 to 1.2 V, depending on the layer, so only the mean of many is a prediction. A state's shares are of its weight inside VASP's PAW spheres, and another division would give other shares.", "zero_of_the_shifts": "The blank only adds HfO₂ to HfO₂, which should shift nothing, yet its vacuum step lies 0.26 ± 0.05 V from that of the stack with no layer, for an unknown cause. So the zero of these shifts is unsure by about that much, and those from the blank were mostly more negative than the measured ones.", "threshold_shift_of_all_cells_V": {"mean": -0.688, "standard_error": 0.084, "cells": 128, "mean_from_the_stack_with_no_layer": -0.423}, "r2SCAN": {"vacuum_step_hafnia_less_silica_eV": -0.268, "slab_gap_eV": 3.455, "highest_filled_state_shares": {"O": 0.93, "Si": 0.0, "Hf": 0.02, "Yb": 0.05, "Ba": 0.0}, "lowest_empty_state_shares": {"O": 0.54, "Si": 0.43, "Hf": 0.0, "Yb": 0.02, "Ba": 0.01}, "threshold_shift_V": -1.735, "largest_force_left_eV_per_angstrom": 0.209, "dopants": {"Ba": {"effective_coordination_number": 5.19, "oxygen_bond_angstrom": 2.677, "share_of_its_oxygens_on_Si": 0.55, "share_of_its_oxygens_on_Hf": 0.36}, "Yb": {"effective_coordination_number": 4.9, "oxygen_bond_angstrom": 2.181, "share_of_its_oxygens_on_Si": 0.59, "share_of_its_oxygens_on_Hf": 0.48}}, "Si_O_Si_bridges": 40, "oxygens_on_one_Si": 16, "O_O_bonds": 0}, "structure_from_the_learned_potentials": {"cell_angstrom": [10.5, 10.5, 30.0], "elements": "O O Si O Si Si Si O O O O Si O O O O O O O Si O Si O Si O Si Si O O Si O Si O O O O O Si O O Si O Si Si O O Si O O O O Si Si O O O Si O Si O O O O O O O O Si O Si Si O Hf O O Hf O Hf O O Hf O Hf O O O O O Hf Hf O O Hf O O O O Hf O O Hf O O O O O O O Hf Hf O O O O Hf O Hf O Hf Hf O O Hf Hf Hf O O Hf O O Hf O Hf O O O O Hf O Hf O O O O Yb O O Yb O Yb O Yb Ba O Ba O O Yb O O Yb O O", "tags": "0111000110110110100101010110110110111100010001011111101100011000100111012211111112222121122112112121121111221221212222211222112122222111221121211111111111111111111", "positions_angstrom": [[1.367, 3.552, 9.267], [2.204, 2.076, 11.432], [7.055, 4.593, 9.713], [4.549, 5.702, 12.874], [2.68, 0.043, 7.472], [1.785, 3.06, 7.771], [7.221, 2.867, 6.156], [8.734, 9.69, 17.092], [8.898, 9.428, 11.109], [1.906, 1.447, 7.704], [6.123, 9.56, 11.445], [4.775, 9.154, 12.192], [5.672, 4.278, 8.859], [5.492, 1.634, 15.104], [6.937, 5.976, 14.245], [3.459, 10.0, 8.818], [5.176, 4.244, 15.584], [0.466, 3.497, 6.846], [2.461, 7.602, 8.797], [4.863, 3.018, 14.6], [6.526, 1.433, 5.754], [0.121, 9.902, 13.501], [8.234, 2.994, 7.508], [7.448, 10.088, 10.779], [9.153, 5.465, 6.778], [5.434, 6.619, 13.903], [8.697, 2.124, 10.77], [6.089, 9.77, 6.988], [0.717, 10.295, 11.964], [7.822, 8.86, 16.049], [8.081, 5.749, 9.096], [10.266, 10.198, 10.654], [5.186, 3.209, 12.959], [5.876, 3.805, 6.368], [3.224, 2.918, 14.638], [3.884, 10.255, 12.882], [6.26, 4.876, 11.131], [2.05, 3.496, 10.787], [10.291, 7.312, 8.091], [7.688, 7.738, 7.566], [4.943, 3.433, 7.679], [7.448, 1.17, 11.099], [8.811, 6.591, 7.899], [9.366, 3.856, 6.626], [3.839, 0.305, 6.324], [3.841, 8.39, 10.984], [5.399, 0.698, 6.721], [3.52, 4.294, 10.981], [9.185, 5.091, 12.848], [9.386, 2.602, 12.154], [5.374, 8.059, 13.222], [10.275, 3.862, 12.728], [8.367, 5.087, 14.282], [5.242, 8.067, 8.778], [8.117, 3.413, 10.029], [8.053, 3.592, 14.824], [3.756, 8.474, 9.35], [8.5, 3.417, 5.236], [6.584, 8.789, 8.156], [9.138, 10.447, 13.624], [0.303, 3.203, 14.084], [1.533, 9.385, 7.175], [3.312, 3.668, 7.469], [7.314, 9.8, 9.205], [9.54, 5.531, 15.319], [0.505, 9.265, 9.568], [5.182, 1.82, 7.911], [5.83, 0.46, 16.172], [0.922, 4.371, 11.659], [4.893, 4.432, 11.916], [1.046, 8.33, 8.354], [1.006, 0.373, 14.502], [8.352, 9.615, 23.23], [4.854, 0.551, 24.757], [10.033, 3.88, 18.954], [10.022, 8.247, 20.587], [8.264, 5.091, 17.479], [6.62, 2.838, 20.64], [4.799, 9.46, 21.055], [6.572, 6.496, 19.077], [10.119, 2.725, 20.674], [10.099, 5.483, 22.948], [1.347, 4.364, 23.234], [3.102, 0.227, 22.945], [3.1, 5.474, 22.939], [8.344, 1.772, 20.163], [10.102, 0.232, 22.937], [4.509, 10.051, 16.576], [4.872, 0.039, 18.995], [6.602, 6.95, 24.33], [1.35, 0.549, 24.758], [3.727, 8.796, 18.757], [1.331, 5.125, 19.226], [1.347, 2.991, 24.708], [10.161, 9.593, 19.216], [9.828, 1.165, 10.049], [4.846, 2.993, 24.712], [9.845, 4.06, 16.78], [3.099, 2.949, 22.752], [4.811, 4.02, 21.143], [6.605, 8.011, 20.626], [8.349, 5.803, 24.764], [1.204, 4.878, 17.116], [6.533, 9.293, 19.121], [1.153, 4.235, 21.052], [1.234, 1.675, 20.508], [10.1, 8.206, 22.751], [6.6, 8.204, 22.747], [4.722, 5.391, 19.579], [10.101, 6.953, 24.336], [4.851, 5.801, 24.753], [3.184, 1.109, 18.877], [10.102, 2.956, 22.75], [4.892, 6.866, 20.943], [3.102, 6.948, 24.326], [3.101, 8.2, 22.743], [10.102, 1.699, 24.332], [6.602, 0.232, 22.94], [6.602, 1.697, 24.335], [3.228, 8.153, 20.66], [8.314, 9.417, 21.092], [8.352, 0.55, 24.758], [1.351, 9.614, 23.229], [3.101, 1.698, 24.336], [8.351, 5.442, 19.491], [6.403, 4.072, 19.132], [8.35, 8.245, 24.703], [3.132, 2.428, 20.416], [4.85, 8.242, 24.701], [8.353, 2.991, 24.705], [4.85, 4.36, 23.233], [6.602, 5.479, 22.942], [8.351, 4.366, 23.235], [1.416, 8.937, 21.104], [5.131, 1.523, 20.418], [8.352, 4.163, 21.104], [1.353, 8.243, 24.702], [4.852, 9.614, 23.229], [10.301, 6.506, 19.395], [4.039, 8.056, 16.861], [1.353, 5.802, 24.759], [6.551, 7.895, 16.567], [6.596, 2.952, 22.754], [8.326, 6.944, 20.835], [8.258, 10.472, 18.945], [0.551, 8.364, 13.633], [6.957, 10.133, 15.364], [9.236, 1.752, 14.645], [8.854, 8.004, 15.199], [2.983, 4.98, 15.75], [1.785, 5.96, 14.421], [6.355, 5.784, 16.775], [1.185, 0.102, 17.441], [4.546, 6.734, 15.243], [1.869, 6.853, 12.159], [2.148, 8.061, 16.488], [2.699, 6.431, 19.788], [2.527, 1.296, 13.327], [3.115, 3.937, 19.119], [4.323, 6.067, 17.623], [0.377, 7.253, 15.409], [9.862, 2.112, 16.631], [6.247, 0.971, 17.679]]}, "structure_after_r2SCAN": {"cell_angstrom": [10.5, 10.5, 30.0], "elements": "O O Si O Si Si Si O O O O Si O O O O O O O Si O Si O Si O Si Si O O Si O Si O O O O O Si O O Si O Si Si O O Si O O O O Si Si O O O Si O Si O O O O O O O O Si O Si Si O Hf O O Hf O Hf O O Hf O Hf O O O O O Hf Hf O O Hf O O O O Hf O O Hf O O O O O O O Hf Hf O O O O Hf O Hf O Hf Hf O O Hf Hf Hf O O Hf O O Hf O Hf O O O O Hf O Hf O O O O Yb O O Yb O Yb O Yb Ba O Ba O O Yb O O Yb O O", "tags": "0111000110110110100101010110110110111100010001011111101100011000100111012211111112222121122112112121121111221221212222211222112122222111221121211111111111111111111", "positions_angstrom": [[1.367, 3.552, 9.267], [2.118, 2.097, 11.447], [7.029, 4.619, 9.739], [4.405, 5.754, 12.828], [2.68, 0.043, 7.472], [1.785, 3.06, 7.771], [7.221, 2.867, 6.156], [8.32, 10.035, 16.915], [8.847, 9.415, 11.07], [1.906, 1.447, 7.704], [6.025, 9.636, 11.429], [4.691, 9.192, 12.192], [5.672, 4.278, 8.859], [5.123, 1.61, 15.076], [6.732, 5.937, 14.207], [3.459, 10.0, 8.818], [4.871, 4.255, 15.565], [0.466, 3.497, 6.846], [2.461, 7.602, 8.797], [4.603, 3.032, 14.561], [6.526, 1.433, 5.754], [-0.15, 9.871, 13.455], [8.234, 2.994, 7.508], [7.39, 10.1, 10.789], [9.153, 5.465, 6.778], [5.262, 6.656, 13.901], [8.663, 2.128, 10.727], [6.089, 9.77, 6.988], [0.587, 10.351, 11.98], [7.552, 8.947, 15.972], [8.081, 5.749, 9.096], [10.211, 10.202, 10.617], [5.062, 3.264, 12.968], [5.876, 3.805, 6.368], [2.963, 2.941, 14.521], [3.714, 10.233, 12.872], [6.191, 4.892, 11.136], [1.981, 3.52, 10.806], [10.291, 7.312, 8.091], [7.688, 7.738, 7.566], [4.943, 3.433, 7.679], [7.401, 1.192, 11.044], [8.811, 6.591, 7.899], [9.366, 3.856, 6.626], [3.839, 0.305, 6.324], [3.801, 8.399, 10.972], [5.399, 0.698, 6.721], [3.45, 4.31, 10.952], [9.027, 5.058, 12.839], [9.363, 2.596, 12.098], [5.296, 8.077, 13.184], [10.181, 3.881, 12.719], [8.146, 5.045, 14.245], [5.242, 8.067, 8.778], [8.086, 3.436, 10.014], [7.9, 3.536, 14.788], [3.756, 8.474, 9.35], [8.5, 3.417, 5.236], [6.584, 8.789, 8.156], [8.879, 10.469, 13.508], [0.19, 3.208, 14.071], [1.533, 9.385, 7.175], [3.312, 3.668, 7.469], [7.314, 9.8, 9.205], [9.245, 5.552, 15.322], [0.505, 9.265, 9.568], [5.182, 1.82, 7.911], [5.447, 0.393, 16.1], [0.833, 4.406, 11.646], [4.8, 4.47, 11.907], [1.046, 8.33, 8.354], [0.689, 0.348, 14.502], [7.849, 9.581, 23.136], [4.351, 0.516, 24.663], [9.591, 3.883, 18.913], [9.521, 8.204, 20.525], [7.862, 5.082, 17.448], [6.149, 2.831, 20.551], [4.296, 9.446, 20.97], [6.098, 6.47, 19.026], [9.651, 2.711, 20.601], [9.596, 5.449, 22.855], [0.844, 4.33, 23.14], [2.599, 0.193, 22.852], [2.597, 5.44, 22.845], [7.875, 1.772, 20.073], [9.599, 0.198, 22.844], [4.12, 9.979, 16.494], [4.407, 0.019, 18.928], [6.099, 6.916, 24.237], [0.847, 0.515, 24.665], [3.243, 8.793, 18.685], [0.879, 5.113, 19.194], [0.844, 2.957, 24.614], [9.607, 9.459, 19.087], [9.771, 1.156, 9.985], [4.344, 2.958, 24.618], [9.465, 4.075, 16.786], [2.596, 2.914, 22.658], [4.329, 3.998, 21.057], [6.119, 7.987, 20.552], [7.846, 5.768, 24.671], [0.807, 4.915, 17.096], [6.047, 9.27, 19.051], [0.672, 4.21, 20.998], [0.762, 1.673, 20.405], [9.597, 8.172, 22.658], [6.098, 8.17, 22.654], [4.249, 5.38, 19.518], [9.598, 6.919, 24.242], [4.348, 5.767, 24.66], [2.73, 1.095, 18.811], [9.599, 2.922, 22.657], [4.4, 6.862, 20.85], [2.599, 6.913, 24.233], [2.598, 8.166, 22.649], [9.599, 1.665, 24.238], [6.1, 0.197, 22.846], [6.099, 1.663, 24.242], [2.733, 8.142, 20.582], [7.815, 9.39, 21.018], [7.849, 0.515, 24.664], [0.848, 9.58, 23.136], [2.598, 1.663, 24.242], [7.905, 5.432, 19.449], [5.921, 4.068, 19.055], [7.847, 8.21, 24.61], [2.674, 2.407, 20.337], [4.347, 8.208, 24.607], [7.85, 2.957, 24.612], [4.347, 4.325, 23.139], [6.099, 5.445, 22.848], [7.848, 4.332, 23.142], [0.914, 8.927, 21.009], [4.677, 1.513, 20.322], [7.863, 4.14, 21.025], [0.85, 8.209, 24.608], [4.349, 9.579, 23.136], [9.838, 6.464, 19.39], [3.567, 8.035, 16.817], [0.85, 5.768, 24.666], [6.459, 7.852, 16.561], [6.093, 2.918, 22.661], [7.831, 6.92, 20.774], [7.765, 10.467, 18.876], [0.314, 8.339, 13.527], [6.501, 10.036, 15.23], [9.13, 1.726, 14.629], [8.712, 8.174, 15.2], [2.637, 4.874, 15.775], [1.59, 5.929, 14.402], [5.99, 5.825, 16.799], [0.718, 0.043, 17.45], [4.34, 6.808, 15.215], [1.831, 6.877, 12.181], [1.723, 8.088, 16.427], [2.228, 6.424, 19.718], [2.26, 1.218, 13.31], [2.645, 3.92, 19.059], [3.858, 6.053, 17.544], [0.099, 7.225, 15.314], [9.684, 2.157, 16.606], [5.817, 0.922, 17.615]]}, "run_times": ["melt and quench of 2 cells with the learned potential PET-MAD, 64 runs (163 atoms): 3,443 to 9,035 s each on 4 vCPUs (AMD EPYC, Intel Xeon).", "r²SCAN relaxation in VASP, 128 runs (163 atoms): 1,469 to 5,126 s each on 16 vCPUs (AMD EPYC, Intel Xeon).", "HSE06 single point in VASP, 4 runs (163 atoms): 1,320 to 2,649 s each on 16 vCPUs (AMD EPYC, Intel Xeon)."]}